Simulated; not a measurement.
{"formula": "Sr2ZrTe4", "space_group": "Pbam", "property": "relaxed structure and formation energy", "method": {"name": "r²SCAN+rVV10", "program": "dft"}, "notes": ["A learned potential took the relaxation's first steps, and DFT finished it. No distortion of lower symmetry was looked for, except any that an order of spins or orbitals brings, so the crystal may be unstable against one.", "The values with spin–orbit coupling rest on a further run, with no atom moved. All the others leave it out.", "The hull is built from a list of measured and predicted phases of these elements, in the same method. Most of those were relaxed by a learned potential and then loosely by DFT, which in a few left the potential's cell as it was.", "In our tests the cohesive energies of 22 transition metals missed by 0.4 eV per atom on average, and a compound carries its elements' errors in proportion.", "A label such as Te1 counts that element's sites, in the structure's order.", "The formation energy is relative to fcc Sr (ferromagnetic in r²SCAN+rVV10, unlike the real metal; the moments lower that metal by about 8 meV per Sr atom), ω-Zr (lower in r²SCAN+rVV10 than its usual form) and trigonal Te.", "Our list of phases has no other structure of this formula, so none was compared.", "Without spin–orbit coupling, a narrow gap in r²SCAN+rVV10 of a compound of Sb, Te, Hg or Tl can be too wide as well as too narrow.", "With spin–orbit coupling a gap in r²SCAN+rVV10 is usually too narrow, so it needn't be nearer the real one than the gap without."], "caution": "Some of these results are doubtful; see the notes after them.", "values": {"formation_energy_eV_per_atom": -1.531, "energy_above_hull_meV_per_atom": 88, "cohesive_energy_eV_per_atom": 4.37, "band_gap_eV": 0.5, "gap_is_direct": true, "least_direct_gap_eV": 0.5, "density_g_per_cm3": 5.28, "volume_Å3_per_atom": 34.87, "magnetic_order": "none", "formation_energy_with_spin_orbit_eV_per_atom": -1.523, "band_gap_with_spin_orbit_eV": 0.34, "least_direct_gap_with_spin_orbit_eV": 0.34, "dimensions_of_bonding": 3, "is_polar": false, "nearest_neighbours_Å": {"Zr–Te": 2.88, "Sr–Te": 3.24}, "neighbours": {"Sr": "7 Te at 3.24 to 3.76 Å", "Zr": "6 Te (2 at 2.88 and 4 at 2.99 Å) [ZrTe₆ octahedron, angles 84 to 96°]", "Te1": "2 Zr at 2.99 Å (96° apart) and 3 Sr (1 at 3.40, 1 at 3.48 and 1 at 3.76 Å)", "Te2": "1 Zr at 2.88 Å and 4 Sr (2 at 3.24 and 2 at 3.25 Å)"}, "lowest_mixture_of_other_formulas": [{"formula": "SrTe", "space_group": "Fm-3m", "share_of_atoms": 0.571, "formation_energy_eV_per_atom": -2.04, "structure_is_from": "the Materials Project"}, {"formula": "ZrTe2", "space_group": "P-3m1", "share_of_atoms": 0.429, "formation_energy_eV_per_atom": -1.057, "structure_is_from": "the Materials Project"}], "energy_above_that_mixture_meV_per_atom": 88}, "structure": {"cell": {"a": 8.218, "b": 13.367, "c": 4.445}, "sites": [["Sr", "4g", 0.0968, 0.3206, 0], ["Zr", "2b", 0, 0, 0.5], ["Te", "4g", 0.2282, 0.0511, 0], ["Te", "4h", 0.1186, 0.7975, 0.5]], "relaxed_in": "r²SCAN+rVV10", "before_relaxation": {"source": "a guess, made by putting other elements into a known structure and scaling its cell", "space_group": "Pbam", "cell": {"a": 8.147, "b": 13.246, "c": 4.455}, "sites": [["Sr", "4g", 0.0919, 0.3182, 0], ["Zr", "2b", 0, 0, 0.5], ["Te", "4g", 0.2226, 0.0491, 0], ["Te", "4h", 0.122, 0.8018, 0.5]]}}, "notes_on_the_results": {"notes": ["With a gap as narrow as this crystal's, r²SCAN+rVV10 can put the wrong valley lowest, as it does in Ge.", "Through its 7 Te, Sr shares faces with 2 Sr, edges with 3 Sr and 4 Zr, and corners with 6 Sr and 2 Zr. Through its 6 Te, Zr shares edges with 8 Sr and 2 Zr, and corners with 4 Sr.", "No moments survive from a start with parallel spins.", "The band gap is direct, at Γ.", "Spin–orbit coupling changes the gap by at most a third, and on average narrows the direct gaps by under a third of the least one, so the bands are taken not to be inverted by it."], "on_the_method": {"known_error": "On compounds with a large volume per atom in our tests, it missed measured formation enthalpies by 0.06 eV per atom and volumes by 1.7% on average. Its competing phases and elements may have used any of our builds. Put on one zero, their energies agreed within 0.13 meV per atom in nine of ten, but about one magnetic run in fifty ended in another state."}}, "run_times": {"relaxation_and_ground_state": ["The learned potential PET-MAD, first guess at the structure, which DFT may not use (14 atoms): 11 s on 4 vCPUs (Intel Xeon).", "r²SCAN+rVV10 single point, 3 runs (14 atoms): from 13 s (30 k-points) to 24 s (24 k-points, spin-polarised) on 4 vCPUs (AMD EPYC), summing to 56 s.", "r²SCAN+rVV10 single point (14 atoms, 96 k-points): 10 s on 16 vCPUs (AMD EPYC).", "r²SCAN+rVV10 relaxation (14 atoms, 48 k-points, 6 steps): 17 s on 16 vCPUs (AMD EPYC).", "r²SCAN+rVV10 single point with band energies (14 atoms, 48 k-points, bands at 84 k-points): 19 s on 16 vCPUs (AMD EPYC).", "r²SCAN+rVV10 single point with band energies (14 atoms, 48 k-points, bands at 4 k-points): 18 s on 4 vCPUs (AMD EPYC).", "r²SCAN+rVV10+SOC single point with band energies, 2 runs (14 atoms, 30 k-points): 20 s (bands at 13 k-points) and 20 s (with a search for the band edges over many further k-points) on 16 vCPUs (AMD EPYC).", "Together these used 29 vCPU-minutes."]}}